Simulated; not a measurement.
{"material": "amorphous Hf₀.₆La₀.₄O₁.₈ on monolayer MoTe₂", "family": "amorphous insulators on monolayer channels", "design": {"channel": "MoTe2", "host": "Hf", "guest": "La", "share": 0.4, "nitrogen": 0}, "what": "one periodic stack of amorphous Hf₀.₆La₀.₄O₁.₈ and monolayer MoTe₂, with two interfaces", "formula": "Hf27La18Mo12H8O85Te24", "method": "A stack is periodic, with one perfect trigonal prismatic sheet of 12 formula units between the two faces of a film of the insulator. The film was melted and quenched alone by the learned potential PET-MAD, with every mass set to 25 u, and four hydrogens on each face, which extra anions balance (two H₂O in an oxide). Restraints kept it within 21 Å, the anions apart, and each hydrogen on an anion near its face. That potential, with D3's dispersion, laid the sheet on the film and set the stack's height. Then r²SCAN+rVV10 relaxed its atoms for up to about eight steps at Γ, and r²SCAN at one other k-point lined up the sheet and the film's middle by the potentials at their atoms. The insulator's edges are medians over 6 cells of the glass alone, which PET-MAD quenched and r²SCAN relaxed. They are from PBE0 with 1/ε∞ of exact exchange, in one snapshot of PET-MAD's zero-point and 300 K vibrations. The sheet is cut from the 2H crystal, as r²SCAN+rVV10 relaxes that. Its edges are the free sheet's in HSE06, each moved as spin–orbit coupling moves r²SCAN's. The code is our DFT code, but for the crystal, the spin–orbit shifts and the glass's ε∞, which are VASP's.", "check_against_measurements": {"summary": "This method failed its check, against 20 barriers for holes by photoemission on MoS₂ and WS₂ of one or more layers. A change of insulator was 1.31 eV off (root mean square), where 0.5 was allowed and predicting no change gives 1.28. The values were 1.0 eV off, and the worst, one each of TiO₂ and ZnO, 2.5 eV. Three changes of channel on silica were 0.95 eV off, against 0.57. Six conduction edges by internal photoemission were from 0.4 eV too low to 1.4 eV too high. These figures are from before hydrogen was tethered to the anions in the melt. The channel's gap, which the barrier for electrons subtracts, is unchecked, as are the density, the permittivity and the bonds.", "properties": {}}, "caveats": ["The barriers rest on the dipoles of the film's faces, which the potential and the assumed amount of hydrogen set, and the standard errors leave that out. The potential feels no long-range field, and nothing keeps a film unpolarised. So a stack's barriers are for the film's middle, between faces whose own can differ by 2 eV. An insulator that is grown on a sheet may meet it quite differently, and its screening of the sheet's gap isn't included.", "A stack has a gap if r²SCAN gives it over 0.3 eV at its one k-point. The others are averaged in, and the mean is unsound if they are the majority.", "By our own rule, a cell is partly crystallised if its cations' strongest Bragg peak is over half a perfect crystal's. Glassy ones have 0.15 to 0.4 of it, and some lie between.", "The hybrid's gaps of these glasses can miss those of real films by about 2 eV either way. Silica's is 9.9 eV against a measured 8.9 (Afanas'ev and Stesmans, 2000).", "The quick quench leaves defects in some films, such as molecules of water, or silicon with under four anions."], "this_stack": {"electron_barrier_ev": 2.929, "hole_barrier_ev": 1.533, "r2scan_gap_at_one_k_point_ev": 1.513}, "mean_of_all_stacks": {"electron_barrier_ev": 2.554, "hole_barrier_ev": 1.907, "percent_with_a_gap": 100.0}, "partly_crystallised": false, "strongest_bragg_peak_of_the_cations": 0.223, "closest_pair_across_without_hydrogen": {"atoms": "Te–O", "angstrom": 3.36}, "hydrogens_on_no_anion": 0, "oxygens_with_two_or_more_hydrogens": 2, "quench_ps": 14.4, "structure_from_learned_potential": {"lattice_angstrom": [[12.271, 0.0, 0.0], [-6.135, 10.627, 0.0], [0.0, 0.0, 25.047]], "sites_fractional": [["Mo", 0.1675, 0.6633, 0.083], ["Te", 0.834, 0.3312, 0.0084], ["Te", 0.8325, 0.3295, 0.1529], ["Mo", 0.3304, 0.9947, 0.0814], ["Te", 0.0016, 0.667, 0.0128], ["Te", 0.999, 0.6623, 0.1537], ["Mo", 0.1686, 0.1631, 0.0817], ["Te", 0.8353, 0.8303, 0.0107], ["Te", 0.8319, 0.8296, 0.1543], ["Mo", 0.3308, 0.4949, 0.0809], ["Te", 0.9996, 0.1615, 0.0114], ["Te", 0.0007, 0.1641, 0.1527], ["Mo", 0.5006, 0.8314, 0.0815], ["Te", 0.1644, 0.4969, 0.0093], ["Te", 0.1661, 0.4951, 0.1533], ["Mo", 0.5003, 0.3326, 0.0796], ["Te", 0.1649, 0.9955, 0.0097], ["Te", 0.1684, 0.9982, 0.1546], ["Mo", 0.6683, 0.6629, 0.0817], ["Te", 0.331, 0.3288, 0.0081], ["Te", 0.335, 0.3311, 0.1524], ["Mo", 0.8323, 0.9953, 0.0822], ["Te", 0.4996, 0.6619, 0.0113], ["Te", 0.4991, 0.6627, 0.1524], ["Mo", 0.669, 0.164, 0.0799], ["Te", 0.333, 0.8297, 0.0109], ["Te", 0.3343, 0.8308, 0.1538], ["Mo", 0.8324, 0.4957, 0.0814], ["Te", 0.499, 0.1624, 0.0094], ["Te", 0.5002, 0.1638, 0.1494], ["Mo", 0.001, 0.8328, 0.0837], ["Te", 0.6689, 0.4978, 0.0085], ["Te", 0.6659, 0.4954, 0.1526], ["Mo", 0.9991, 0.3308, 0.0812], ["Te", 0.6679, 0.9957, 0.0088], ["Te", 0.6665, 0.998, 0.1527], ["O", 0.4158, 0.1123, 0.6729], ["Hf", 0.1125, 0.4938, 0.3863], ["Hf", 0.1929, 0.4286, 0.6115], ["La", 0.1716, 0.727, 0.6495], ["O", 0.7098, 0.3891, 0.4336], ["Hf", 0.4153, 0.645, 0.4417], ["O", 0.1405, 0.0578, 0.7825], ["O", 0.6438, 0.9876, 0.7102], ["O", 0.0056, 0.8758, 0.3599], ["O", 0.9879, 0.8685, 0.7205], ["La", 0.0497, 0.837, 0.5241], ["O", 0.0092, 0.2694, 0.8964], ["O", 0.1016, 0.325, 0.7717], ["O", 0.2467, 0.8131, 0.5508], ["O", 0.9361, 0.4151, 0.7644], ["O", 0.9527, 0.944, 0.4652], ["O", 0.8003, 0.775, 0.5466], ["O", 0.5241, 0.3953, 0.5126], ["La", 0.1691, 0.7171, 0.8868], ["O", 0.4959, 0.3588, 0.6419], ["O", 0.3875, 0.5099, 0.6312], ["O", 0.9557, 0.5798, 0.8976], ["La", 0.1376, 0.7747, 0.3677], ["O", 0.7822, 0.5822, 0.3386], ["La", 0.7593, 0.3945, 0.3452], ["O", 0.283, 0.468, 0.4121], ["Hf", 0.4658, 0.7005, 0.6026], ["O", 0.8397, 0.3713, 0.5105], ["O", 0.4031, 0.7018, 0.5169], ["Hf", 0.9364, 0.2779, 0.5225], ["O", 0.6246, 0.9175, 0.8171], ["Hf", 0.4487, 0.9643, 0.6975], ["Hf", 0.447, 0.9222, 0.8236], ["O", 0.2671, 0.619, 0.5983], ["O", 0.6009, 0.9414, 0.4789], ["O", 0.9908, 0.6918, 0.7857], ["Hf", 0.0567, 0.1278, 0.6047], ["O", 0.7759, 0.0099, 0.37], ["O", 0.1752, 0.6237, 0.3334], ["O", 0.5112, 0.0697, 0.7666], ["O", 0.4244, 0.8172, 0.7525], ["La", 0.5737, 0.7422, 0.8795], ["O", 0.6524, 0.5594, 0.7562], ["O", 0.9945, 0.7211, 0.6093], ["O", 0.7406, 0.5718, 0.657], ["O", 0.7823, 0.8938, 0.7429], ["Hf", 0.0846, 0.0159, 0.4146], ["O", 0.0783, 0.455, 0.5529], ["O", 0.2448, 0.2768, 0.6098], ["Hf", 0.5646, 0.5294, 0.6852], ["O", 0.0137, 0.2768, 0.6259], ["O", 0.328, 0.4292, 0.8373], ["Hf", 0.2023, 0.6416, 0.5232], ["O", 0.0676, 0.1708, 0.3935], ["Hf", 0.122, 0.8724, 0.7753], ["O", 0.5884, 0.6528, 0.4475], ["O", 0.0486, 0.8494, 0.86], ["Hf", 0.6369, 0.3183, 0.509], ["O", 0.6137, 0.2916, 0.268], ["O", 0.5673, 0.0883, 0.3828], ["O", 0.0286, 0.6293, 0.5112], ["O", 0.4105, 0.4237, 0.7335], ["O", 0.6096, 0.869, 0.5818], ["La", 0.7842, 0.9592, 0.5219], ["O", 0.7461, 0.4254, 0.8268], ["Hf", 0.5968, 0.2458, 0.6565], ["O", 0.055, 0.1976, 0.5265], ["O", 0.1837, 0.9297, 0.4393], ["La", 0.4075, 0.1199, 0.4145], ["La", 0.1446, 0.2377, 0.8394], ["La", 0.273, 0.5412, 0.7765], ["O", 0.7922, 0.1417, 0.5658], ["O", 0.5106, 0.2959, 0.3536], ["O", 0.9799, 0.5484, 0.3997], ["Hf", 0.9764, 0.0212, 0.7413], ["Hf", 0.8785, 0.5347, 0.4639], ["Hf", 0.6773, 0.6195, 0.5094], ["O", 0.7977, 0.2781, 0.6653], ["O", 0.4105, 0.8273, 0.6417], ["O", 0.3101, 0.9656, 0.3417], ["Hf", 0.5931, 0.8069, 0.7411], ["O", 0.4794, 0.781, 0.3889], ["Hf", 0.6053, 0.2485, 0.8053], ["La", 0.9314, 0.4002, 0.8543], ["O", 0.5831, 0.0767, 0.6339], ["La", 0.3098, 0.2155, 0.7028], ["O", 0.2952, 0.4191, 0.5238], ["O", 0.8668, 0.0075, 0.6231], ["La", 0.8792, 0.4921, 0.5973], ["O", 0.7907, 0.8264, 0.872], ["O", 0.9485, 0.3366, 0.3529], ["O", 0.0581, 0.9729, 0.587], ["O", 0.9981, 0.5245, 0.6715], ["O", 0.5088, 0.139, 0.499], ["O", 0.2654, 0.875, 0.8216], ["La", 0.793, 0.7443, 0.3763], ["La", 0.4856, 0.9587, 0.5496], ["Hf", 0.6082, 0.9616, 0.402], ["O", 0.5067, 0.6591, 0.7926], ["O", 0.7515, 0.2007, 0.818], ["Hf", 0.4202, 0.4049, 0.5736], ["La", 0.8323, 0.6499, 0.8604], ["Hf", 0.5015, 0.4678, 0.8107], ["O", 0.5759, 0.7041, 0.6739], ["O", 0.8871, 0.1481, 0.7163], ["O", 0.6072, 0.5712, 0.8727], ["Hf", 0.772, 0.0714, 0.7827], ["O", 0.9251, 0.0734, 0.813], ["O", 0.843, 0.677, 0.4513], ["Hf", 0.7679, 0.1027, 0.6462], ["Hf", 0.9926, 0.3499, 0.7064], ["O", 0.0477, 0.3469, 0.4497], ["Hf", 0.9152, 0.1833, 0.3933], ["O", 0.552, 0.5981, 0.5661], ["O", 0.8343, 0.1468, 0.4633], ["O", 0.1772, 0.4708, 0.6869], ["O", 0.2439, 0.8822, 0.7141], ["O", 0.0966, 0.1254, 0.684], ["O", 0.6367, 0.3192, 0.7294], ["O", 0.1508, 0.5551, 0.8422], ["O", 0.6642, 0.3189, 0.5868], ["O", 0.5151, 0.0945, 0.8668], ["La", 0.8352, 0.5221, 0.7359], ["O", 0.4055, 0.7917, 0.8795], ["Hf", 0.1936, 0.3079, 0.4622], ["O", 0.4687, 0.2918, 0.8149], ["O", 0.2251, 0.6364, 0.4435], ["La", 0.8627, 0.798, 0.6395], ["O", 0.7634, 0.5244, 0.5294], ["O", 0.25, 0.1829, 0.4457], ["H", 0.5783, 0.2336, 0.2385], ["H", 0.4882, 0.3603, 0.357], ["H", 0.3773, 0.9792, 0.3179], ["H", 0.5447, 0.2784, 0.2936], ["H", 0.8438, 0.9083, 0.8559], ["H", 0.9379, 0.1884, 0.9049], ["H", 0.0716, 0.9223, 0.8817], ["H", 0.5053, 0.1051, 0.9042]]}, "structure_after_r2scan": {"lattice_angstrom": [[12.271, 0.0, 0.0], [-6.135, 10.627, 0.0], [0.0, 0.0, 25.047]], "sites_fractional": [["Mo", 0.2367, 0.696, 0.0874], ["Te", 0.8861, 0.3633, 0.0106], ["Te", 0.8856, 0.3619, 0.1608], ["Mo", 0.3694, 0.0127, 0.0869], ["Te", 0.0551, 0.6982, 0.0228], ["Te", 0.0526, 0.6952, 0.1526], ["Mo", 0.2377, 0.1959, 0.0869], ["Te", 0.8893, 0.8635, 0.0114], ["Te", 0.8853, 0.8623, 0.1617], ["Mo", 0.3689, 0.5119, 0.0858], ["Te", 0.0547, 0.1951, 0.0215], ["Te", 0.0533, 0.1957, 0.1514], ["Mo", 0.5529, 0.8798, 0.0859], ["Te", 0.2184, 0.5295, 0.0109], ["Te", 0.2189, 0.5273, 0.1616], ["Mo", 0.5534, 0.3803, 0.0856], ["Te", 0.2193, 0.0287, 0.0118], ["Te", 0.2207, 0.03, 0.1628], ["Mo", 0.737, 0.6961, 0.0858], ["Te", 0.3858, 0.3618, 0.0106], ["Te", 0.3878, 0.3639, 0.1615], ["Mo", 0.87, 0.0127, 0.0862], ["Te", 0.5528, 0.6958, 0.022], ["Te", 0.5527, 0.6958, 0.1509], ["Mo", 0.7357, 0.1954, 0.0853], ["Te", 0.3848, 0.8631, 0.0117], ["Te", 0.3873, 0.8631, 0.1621], ["Mo", 0.87, 0.5133, 0.086], ["Te", 0.5516, 0.1956, 0.0207], ["Te", 0.5534, 0.1964, 0.1501], ["Mo", 0.0541, 0.88, 0.0877], ["Te", 0.7211, 0.5299, 0.0103], ["Te", 0.7198, 0.5296, 0.1612], ["Mo", 0.0524, 0.3783, 0.0858], ["Te", 0.7204, 0.0291, 0.0102], ["Te", 0.7197, 0.0297, 0.1609], ["O", 0.4071, 0.1068, 0.6723], ["Hf", 0.1106, 0.488, 0.3839], ["Hf", 0.1798, 0.4248, 0.6144], ["La", 0.1586, 0.7222, 0.6488], ["O", 0.7081, 0.3856, 0.4281], ["Hf", 0.3991, 0.6122, 0.4452], ["O", 0.1279, 0.055, 0.7814], ["O", 0.6312, 0.9783, 0.7092], ["O", 0.9816, 0.8855, 0.3505], ["O", 0.9743, 0.8611, 0.7204], ["La", 0.036, 0.8252, 0.521], ["O", 0.9885, 0.2597, 0.8989], ["O", 0.0827, 0.3205, 0.7724], ["O", 0.2416, 0.8102, 0.5459], ["O", 0.9137, 0.4048, 0.7637], ["O", 0.9113, 0.9232, 0.4529], ["O", 0.7951, 0.7704, 0.545], ["O", 0.5172, 0.3886, 0.5115], ["La", 0.152, 0.7149, 0.8837], ["O", 0.4824, 0.3502, 0.6388], ["O", 0.374, 0.5049, 0.6276], ["O", 0.9399, 0.5764, 0.9021], ["La", 0.0817, 0.7497, 0.354], ["O", 0.8395, 0.6136, 0.3371], ["La", 0.7851, 0.4105, 0.3415], ["O", 0.2678, 0.4489, 0.4038], ["Hf", 0.4543, 0.6971, 0.6016], ["O", 0.8281, 0.3606, 0.508], ["O", 0.3956, 0.6892, 0.519], ["Hf", 0.927, 0.2705, 0.5181], ["O", 0.6114, 0.9088, 0.8175], ["Hf", 0.439, 0.9584, 0.6964], ["Hf", 0.4361, 0.9189, 0.8233], ["O", 0.252, 0.6142, 0.5989], ["O", 0.5872, 0.931, 0.4759], ["O", 0.9881, 0.6873, 0.7883], ["Hf", 0.0469, 0.1231, 0.6028], ["O", 0.7555, 0.9994, 0.3672], ["O", 0.1502, 0.6097, 0.3283], ["O", 0.5052, 0.064, 0.7651], ["O", 0.4119, 0.8113, 0.753], ["La", 0.5526, 0.7295, 0.8787], ["O", 0.6391, 0.5539, 0.7533], ["O", 0.9834, 0.7154, 0.6089], ["O", 0.7294, 0.5617, 0.6546], ["O", 0.7697, 0.8876, 0.7428], ["Hf", 0.0595, 0.006, 0.4098], ["O", 0.0723, 0.4424, 0.5508], ["O", 0.2312, 0.2774, 0.6032], ["Hf", 0.5527, 0.5223, 0.6809], ["O", 0.0046, 0.2705, 0.6287], ["O", 0.3148, 0.4199, 0.8349], ["Hf", 0.1941, 0.6333, 0.5228], ["O", 0.0501, 0.1642, 0.3889], ["Hf", 0.1101, 0.8693, 0.775], ["O", 0.5828, 0.6386, 0.4487], ["O", 0.0335, 0.8479, 0.8593], ["Hf", 0.624, 0.3074, 0.5034], ["O", 0.6078, 0.2965, 0.281], ["O", 0.5134, 0.0309, 0.3769], ["O", 0.019, 0.6169, 0.5141], ["O", 0.3989, 0.4186, 0.7303], ["O", 0.601, 0.8656, 0.5818], ["La", 0.7712, 0.9514, 0.5199], ["O", 0.7328, 0.4212, 0.8268], ["Hf", 0.5868, 0.2403, 0.6535], ["O", 0.0449, 0.1897, 0.5233], ["O", 0.1455, 0.9065, 0.4334], ["La", 0.3708, 0.0826, 0.4102], ["La", 0.1255, 0.2309, 0.8392], ["La", 0.2598, 0.5376, 0.7766], ["O", 0.7884, 0.1361, 0.5649], ["O", 0.4639, 0.2692, 0.3519], ["O", 0.9803, 0.5415, 0.4028], ["Hf", 0.9641, 0.0168, 0.7389], ["Hf", 0.8721, 0.5258, 0.464], ["Hf", 0.6703, 0.6104, 0.5108], ["O", 0.7862, 0.272, 0.6626], ["O", 0.3997, 0.8211, 0.6409], ["O", 0.2688, 0.9378, 0.3337], ["Hf", 0.5813, 0.7994, 0.7404], ["O", 0.4678, 0.7446, 0.3905], ["Hf", 0.5965, 0.2439, 0.8024], ["La", 0.9163, 0.3947, 0.8538], ["O", 0.5725, 0.0698, 0.6329], ["La", 0.302, 0.2079, 0.7046], ["O", 0.3048, 0.4224, 0.5093], ["O", 0.8591, 0.0011, 0.6249], ["La", 0.8649, 0.4793, 0.5963], ["O", 0.7712, 0.8179, 0.8816], ["O", 0.9319, 0.3293, 0.3499], ["O", 0.0463, 0.9691, 0.5817], ["O", 0.9855, 0.5187, 0.6713], ["O", 0.4949, 0.1292, 0.4921], ["O", 0.2572, 0.8807, 0.8222], ["La", 0.7825, 0.7453, 0.3802], ["La", 0.4755, 0.9546, 0.5472], ["Hf", 0.5821, 0.9294, 0.3986], ["O", 0.4927, 0.6499, 0.7918], ["O", 0.7382, 0.1924, 0.8189], ["Hf", 0.4085, 0.4003, 0.5696], ["La", 0.8162, 0.6425, 0.8623], ["Hf", 0.4889, 0.46, 0.8074], ["O", 0.5635, 0.6971, 0.6734], ["O", 0.8735, 0.1416, 0.7159], ["O", 0.5916, 0.5602, 0.871], ["Hf", 0.7576, 0.0631, 0.7823], ["O", 0.9124, 0.0673, 0.8117], ["O", 0.8406, 0.6703, 0.4516], ["Hf", 0.7571, 0.0948, 0.6446], ["Hf", 0.9769, 0.3443, 0.7065], ["O", 0.0342, 0.3372, 0.4456], ["Hf", 0.896, 0.173, 0.3903], ["O", 0.5487, 0.5904, 0.569], ["O", 0.8223, 0.1377, 0.4613], ["O", 0.1652, 0.4694, 0.689], ["O", 0.2321, 0.8771, 0.7142], ["O", 0.0904, 0.1191, 0.6819], ["O", 0.6296, 0.3149, 0.7272], ["O", 0.1343, 0.5493, 0.8425], ["O", 0.6472, 0.3013, 0.5814], ["O", 0.5057, 0.0939, 0.8671], ["La", 0.8253, 0.523, 0.7354], ["O", 0.3884, 0.7851, 0.8787], ["Hf", 0.1791, 0.2949, 0.457], ["O", 0.4547, 0.2819, 0.8095], ["O", 0.2205, 0.614, 0.4448], ["La", 0.8515, 0.7921, 0.6373], ["O", 0.7543, 0.5133, 0.528], ["O", 0.2284, 0.165, 0.4417], ["H", 0.5701, 0.221, 0.2596], ["H", 0.4265, 0.3223, 0.352], ["H", 0.3433, 0.9416, 0.319], ["H", 0.5303, 0.2867, 0.3145], ["H", 0.8277, 0.8998, 0.8664], ["H", 0.9162, 0.1783, 0.9062], ["H", 0.0544, 0.9244, 0.878], ["H", 0.4478, 0.1017, 0.8906]]}, "definitions": "The barrier for holes is the channel's valence edge less the insulator's, and that for electrons is the insulator's conduction edge less the channel's. By our own rule, the glass's valence edge passes over one filled level for every 20 anions, which in oxides usually puts it 0.2 to 0.7 eV under the highest, and with nitrogen can put it further. Its conduction edge passes over up to as many empty levels that are spread over fewer than ten atoms.", "run_times": ["r²SCAN and HSE06 on the channel in our DFT code, 2 runs (3 to 12 atoms): 17 to 235 s each on 16 vCPUs (AMD EPYC, Intel Xeon).", "melt, quench and vibrations of the glass with PET-MAD, 6 runs (98 atoms): 1,473 to 1,861 s each on 4 vCPUs (AMD EPYC).", "r²SCAN relaxation of the glass in our DFT code, 6 runs (98 atoms): 194 to 507 s each on 16 vCPUs (AMD EPYC, Intel Xeon).", "levels of the glass in our DFT code, once with HSE06 and twice with dielectric-dependent PBE0, 6 runs (98 atoms): 481 to 1,260 s each on 16 vCPUs (AMD EPYC, Intel Xeon).", "melt and quench of the film with PET-MAD, 16 runs (138 atoms): 2,335 to 3,879 s each on 4 vCPUs (AMD EPYC).", "relaxation of the sheet on the film with PET-MAD and D3, 16 runs (174 atoms): 405 to 807 s each on 4 vCPUs (AMD EPYC).", "r²SCAN+rVV10 relaxation of the stack in our DFT code, 16 runs (174 atoms): 125 to 255 s each on 16 vCPUs (AMD EPYC, Intel Xeon)."]}